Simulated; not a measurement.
{"formula": "LaRu3B2", "space_group": "P6/mmm", "property": "optical response and colour of a metal", "method": {"name": "r²SCAN", "program": "dft", "known_error": "In our tests on 21 metals, its reflectance near 633 nm missed the measured one by 4 percentage points in the median, but by 19 to 28 in copper, TiN and AuAl₂, and in an earlier test by 38 in VN."}, "notes": ["The spectrum is that of independent particles, without local fields or spin–orbit coupling. The free electrons' damping isn't calculated, but taken as 0.1 eV. The transitions between bands are smeared by 0.1 eV, and their lifetimes, which would smooth peaks and dips, are left out.", "A reflectance is a flat surface's at normal incidence, and the colour is that of its mirror reflection in daylight. They and ε are means over polarisations. The film is free-standing and has that mean ε, and the sunlight is AM1.5G. The sphere is far smaller than the wavelength, and a value for a range is a mean over photon energy. The dip is the lowest clear local minimum from 390 to 750 nm, and its place is only rough.", "r²SCAN misplaces the f levels of La, so the transitions from or to them are unreliable.", "The lowest plasmon is taken as the first energy at which ε₁ rises through zero with an ε₂ under 2, or under 5 if that zero is sharp. The strongest peak of energy loss can lie far higher. Over 8 eV ε₁ often grazes zero, so the plasmon can be many eV wide, and another zero could have counted. Its energy hasn't been tested against measurement."], "values": {"unscreened_plasma_energy_of_free_electrons_eV": 4.56, "least_unscreened_plasma_energy_over_polarisations_eV": 4.16, "polarisation_of_plasmon_and_onset": "along c", "lowest_plasmon_eV": 12.72, "interband_onset_eV": null, "reflectance_percent": {"450 nm": 44, "550 nm": 42, "633 nm": 53, "650 nm": 56}, "permittivity_at_633_nm": {"ε1": 0.74, "ε2": 14}, "dip_in_reflectance": {"wavelength_nm": 520, "reflectance_percent": 41}, "interband_ε2": {"0.5 eV": 48, "0.75 eV": 59, "1 eV": 52, "1.25 eV": 27, "1.5 eV": 22, "2 eV": 14, "3 eV": 17, "5 eV": 9.0}, "colour_CIELAB": {"L*": 72, "a*": 8, "b*": 0, "C*": 8}, "sunlight_absorbed_by_an_opaque_piece_percent": 41, "daylight_through_a_10_nm_film_percent": 33, "width_of_hyperbolic_range_eV": 0.0, "absorption_of_a_small_sphere_in_water_um2_per_um3": {"400 to 700 nm": 14, "700 to 1350 nm": 5.5}, "mean_interband_ε2_from_800_to_2500_nm": 42}, "structure": {"cell": {"a": 5.582, "c": 3.018}, "sites": [["La", "1a", 0, 0, 0], ["Ru", "3g", 0.5, 0, 0.5], ["B", "2c", "1/3", "2/3", 0]], "relaxed_in": "r²SCAN", "starting_structure": "a measured one from the Crystallography Open Database"}, "ground_state": {"method": "r²SCAN", "program": "dft", "energy_above_hull_meV_per_atom": 50, "magnetic_order": "none"}, "notes_on_the_results": {"notes": ["The free electrons' plasma energy is 4.56 eV (4.2 across c and 5.3 along c). The plasmon is given for light polarised along c, where the crystal conducts best. That polarisation's ε₁ first rises through zero at 1.48 eV, but with an ε₂ of 9.2 that is too damped to count as a plasmon. The lowest zero that is sharp, or has little loss, is the plasmon at 12.72 eV.", "Up to 8 eV, the mean ε₂ of the transitions between bands has local peaks of 62 at 0.8 eV and 19 at 3.5 eV. For light polarised along c, the ε₂ of the transitions between bands is already over 1 at 0.3 eV, the lowest energy that is looked at, so no onset is given. A clear window, in which it stays under 1 just above the plasmon, is looked for only where the plasmon lies under 5 eV.", "At 633 nm, by axis, ε is −4.9 + 9.5i across c and 12 + 22i along c. Depending on the polarisation, it reflects 55% across c and 51% along c, a contrast of 4 points.", "Between 0.5 and 5 eV, a small sphere of it in water absorbs with its most prominent peak at 2.03 eV, where its cross-section for each volume is 18 μm² per μm³ and ε is −2.3 + 9.1i for the polarisation that absorbs most. By 5 eV that cross-section has risen further, to 56. The sphere's plasmon needs ε₁ near −3.5 and a small ε₂.", "From 1.48 eV to 2.11 eV, ε₁ is negative for one polarisation and positive for another, and that is the widest of several such stretches. But to count as hyperbolic it has to be larger in size than ε₂ in both, and no such range is 0.05 eV wide. Within that stretch it comes nearest at 1.80 eV, where ε is −11 + 13i across c and 11 + 13i along c."]}, "run_times": {"this_property": ["r²SCAN single point with independent-particle optics (6 atoms, 896 k-points, 53 empty bands): 10 min on 4 vCPUs (AMD EPYC)."]}}